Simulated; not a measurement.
{"formula": "Ni6PdPt5", "space_group": "Immm", "property": "relaxed structure and formation energy", "method": {"name": "r²SCAN", "program": "dft", "known_error": "On magnetic metals in our tests, it missed measured formation enthalpies by 0.08 eV per atom and volumes by 2% on average. Its competing phases and elements may have used any of our builds. Put on one zero, their energies agreed within 0.13 meV per atom in nine of ten, but about one magnetic run in fifty ended in another state."}, "notes": ["A learned potential took the relaxation's first steps, and DFT finished it. No distortion of lower symmetry was looked for, except any that an order of spins or orbitals brings, so the crystal may be unstable against one.", "The values with spin–orbit coupling rest on a further run, with no atom moved and the spins started along c. All the others leave it out.", "The hull is built from a list of measured and predicted phases of these elements, in the same method. Most of those were relaxed by a learned potential and then loosely by DFT, which in a few left the potential's cell as it was.", "In our tests the cohesive energies of 22 transition metals missed by 0.4 eV per atom on average, and a compound carries its elements' errors in proportion.", "The states at the Fermi level are averaged over about 0.1 eV.", "A label such as Ni1 counts that element's sites, in the structure's order.", "The formation energy is relative to ferromagnetic fcc Ni, fcc Pd (ferromagnetic in r²SCAN, unlike the real metal; the moments lower that metal by about 10 meV per Pd atom) and fcc Pt.", "Our list of phases has no other structure of this formula, so none was compared.", "r²SCAN can give a metal moments that are too large, or that the real one lacks, and can choose the wrong order."], "values": {"formation_energy_eV_per_atom": -0.105, "energy_above_hull_meV_per_atom": 10, "cohesive_energy_eV_per_atom": 5.14, "band_gap_eV": 0.0, "states_at_fermi_level_per_eV_per_atom": 1.06, "unenhanced_sommerfeld_coefficient_mJ_per_K2_per_mol_of_atoms": 2.49, "density_g_per_cm3": 15.17, "volume_Å3_per_atom": 13.08, "magnetic_order": "ferromagnetic", "kind_of_order_is_decided_in_this_method": true, "net_moment_μB_per_formula_unit": 7.62, "formation_energy_with_spin_orbit_eV_per_atom": -0.099, "band_gap_with_spin_orbit_eV": 0.0, "states_at_fermi_level_with_spin_orbit_per_eV_per_atom": 1.09, "dimensions_of_bonding": 3, "is_polar": false, "nearest_neighbours_Å": {"Ni–Pt": 2.61, "Ni–Pd": 2.62}, "neighbours": {"Ni1": "6 Pt (2 at 2.61 and 4 at 2.62 Å), 2 Pd at 2.62 Å and 4 Ni at 2.71 Å [cuboctahedron]", "Ni2": "7 Pt (1 at 2.61 and 6 at 2.62 Å), 1 Pd at 2.62 Å and 4 Ni (2 at 2.70 and 2 at 2.71 Å) [cuboctahedron]", "Pd": "8 Ni at 2.62 Å and 4 Pt at 2.70 Å [cuboctahedron]", "Pt1": "8 Ni at 2.62 Å and 4 Pt at 2.71 Å [cuboctahedron]", "Pt2": "8 Ni (2 at 2.61 and 6 at 2.62 Å), 2 Pd at 2.70 Å and 2 Pt at 2.71 Å [cuboctahedron]", "Pt3": "8 Ni (2 at 2.61 and 6 at 2.62 Å) and 4 Pt at 2.71 Å [cuboctahedron]"}, "shortest_distances_of_other_pairs_Å": {"Pd–Pd": 3.83}, "lowest_mixture_of_other_formulas": [{"formula": "NiPt", "space_group": "P4/mmm", "share_of_atoms": 0.778, "formation_energy_eV_per_atom": -0.132, "structure_is_from": "the Materials Project"}, {"formula": "NiPd3", "space_group": "P4/mmm", "share_of_atoms": 0.111, "formation_energy_eV_per_atom": -0.023, "structure_is_by_analogy": true}, {"formula": "Ni3Pt", "space_group": "Pm-3m", "share_of_atoms": 0.111, "formation_energy_eV_per_atom": -0.09, "structure_is_from": "the Materials Project"}], "energy_above_that_mixture_meV_per_atom": 10}, "structure": {"cell": {"a": 3.832, "b": 7.137, "c": 11.479}, "sites": [["Ni", "4g", 0, 0.2501, 0], ["Ni", "8l", 0, 0.2498, 0.333], ["Pd", "2b", 0, 0.5, 0.5], ["Pt", "2c", 0.5, 0.5, 0], ["Pt", "4i", 0, 0, 0.1662], ["Pt", "4j", 0.5, 0, 0.333]], "relaxed_in": "r²SCAN", "before_relaxation": {"source": "a calculated one from the Alexandria database", "space_group": "Immm", "cell": {"a": 3.851, "b": 7.252, "c": 11.536}, "sites": [["Ni", "4g", 0, 0.2505, 0], ["Ni", "8l", 0, 0.2497, 0.3328], ["Pd", "2b", 0, 0.5, 0.5], ["Pt", "2c", 0.5, 0.5, 0], ["Pt", "4i", 0, 0, 0.1661], ["Pt", "4j", 0.5, 0, 0.333]]}}, "run_times": {"relaxation_and_ground_state": ["The learned potential PET-OMat, first guess at the structure, which DFT may not use (12 atoms): 9 s on 4 vCPUs (AMD EPYC).", "r²SCAN single point, 2 runs (12 atoms): 9 s (300 k-points, light settings) and 17 s (72 k-points, spin-polarised) on 4 vCPUs (AMD EPYC).", "r²SCAN single point, 38 runs (spin-polarised): from 7 s (12 atoms, 300 k-points, light settings) to 51 s (12 atoms, 540 k-points) on 16 vCPUs (AMD EPYC), summing to 11 min.", "r²SCAN relaxation, 3 runs (12 atoms, spin-polarised, 5 steps): from 25 s (288 k-points) to 55 s (540 k-points) on 16 vCPUs (AMD EPYC), summing to 1.9 min.", "r²SCAN single point with band energies (12 atoms, 540 k-points, bands at 233 k-points, spin-polarised): 45 s on 16 vCPUs (AMD EPYC).", "r²SCAN single point with density of states (12 atoms, 135 k-points, 1,080-point k-mesh for the density of states, spin-polarised): 24 s on 16 vCPUs (AMD EPYC).", "r²SCAN+SOC single point with density of states (12 atoms, 135 k-points, 1,080-point k-mesh for the density of states): 62 s on 16 vCPUs (AMD EPYC).", "Together these used 4.1 vCPU-hours."]}}